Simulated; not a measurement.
{"formula": "CuMgF6", "space_group": "R-3", "property": "relaxed structure and formation energy", "method": {"name": "r²SCAN", "program": "dft", "known_error": "On oxides and halides in our tests, it missed measured formation enthalpies by 0.07 eV per atom and volumes by 1% on average. Its competing phases and elements may have used any of our builds. Put on one zero, their energies agreed within 0.13 meV per atom in nine of ten, but about one magnetic run in fifty ended in another state."}, "notes": ["A learned potential took the relaxation's first steps, and DFT finished it. No distortion of lower symmetry was looked for, except any that an order of spins or orbitals brings, so the crystal may be unstable against one.", "The hull is built from a list of measured and predicted phases of these elements, in the same method. Most of those were relaxed by a learned potential and then loosely by DFT, which in a few left the potential's cell as it was.", "In our tests the cohesive energies of 22 transition metals missed by 0.4 eV per atom on average, and a compound carries its elements' errors in proportion.", "The formation energy is relative to fcc Cu, hcp Mg and F₂ molecules.", "Our list of phases has no other structure of this formula, so none was compared.", "Its gap is called direct or indirect in the zone of the magnetic cell, which is twice as large as the crystal's primitive cell and folds its bands.", "r²SCAN can choose the wrong magnetic order, or give one to a crystal that really has none."], "caution": "Some of these results are doubtful; see the notes after them.", "structure": {"cell": {"a": 4.874, "c": 13.169}, "sites": [["Cu", "3a", 0, 0, 0], ["Mg", "3b", 0, 0, 0.5], ["F", "18f", 0.0201, 0.3714, 0.7469]], "relaxed_in": "r²SCAN", "before_relaxation": {"source": "a calculated one from the Alexandria database", "space_group": "R-3", "cell": {"a": 4.986, "c": 13.301}, "sites": [["Cu", "3a", 0, 0, 0], ["Mg", "3b", 0, 0, 0.5], ["F", "18f", 0.019, 0.3743, 0.7478]]}}, "values": {"formation_energy_eV_per_atom": -2.19, "energy_above_hull_meV_per_atom": 86, "cohesive_energy_eV_per_atom": 3.55, "band_gap_eV": 0.47, "gap_is_direct": true, "least_direct_gap_eV": 0.47, "density_g_per_cm3": 3.71, "volume_Å3_per_atom": 11.29, "magnetic_order": "antiferromagnetic", "kind_of_order_is_decided_in_this_method": true, "net_moment_μB_per_formula_unit": 0.0, "dimensions_of_bonding": 3, "is_polar": false, "nearest_neighbours_Å": {"Cu–F": 1.82, "Mg–F": 1.99}, "neighbours": {"Cu": "6 F at 1.82 Å [CuF₆ octahedron]", "Mg": "6 F at 1.99 Å [MgF₆ octahedron]", "F": "1 Cu at 1.82 Å and 1 Mg at 1.99 Å"}, "shortest_distances_of_other_pairs_Å": {"Cu–Mg": 3.57}, "lowest_mixture_of_other_formulas": [{"formula": "CuF3", "space_group": "R-3c", "share_of_atoms": 0.5, "formation_energy_eV_per_atom": -1.662, "structure_is_from": "our own calculations"}, {"formula": "MgF2", "space_group": "P4_2/mnm", "share_of_atoms": 0.375, "formation_energy_eV_per_atom": -3.835, "structure_is_from": "the Materials Project"}, {"formula": "F2", "space_group": "C2/c", "share_of_atoms": 0.125, "formation_energy_eV_per_atom": -0.048, "structure_is_from": "the Materials Project"}], "energy_above_that_mixture_meV_per_atom": 86}, "notes_on_the_results": {"notes": ["Through its 6 F, Cu shares corners with 6 Mg. Through its 6 F, Mg shares corners with 6 Cu.", "A distortion to a lower symmetry strains the crystal by up to 3.0% and shifts atoms by up to 0.04 Å, which is averaged out in the structure that is given. Before that averaging, Cu has 6 F (2 at 1.78, 2 at 1.79 and 2 at 1.90 Å).", "Without a U, the gap in r²SCAN of a compound with moments on an open d shell can be several times too narrow."]}, "run_times": {"relaxation_and_ground_state": ["The learned potential PET-MAD, first guess at the structure, which DFT may not use (8 atoms): 15 s on 4 vCPUs (AMD EPYC).", "r²SCAN single point, 13 runs (8 atoms): from 7 s (100 k-points, spin-polarised) to 15 s (6×6×6 k-mesh, spin-polarised, light settings) on 4 vCPUs (AMD EPYC), summing to 2.3 min.", "r²SCAN single point, 11 runs (spin-polarised): from 6 s (16 atoms, 196 k-points, light settings) to 23 s (32 atoms, 100 k-points, light settings) on 16 vCPUs (AMD EPYC), summing to 2.0 min.", "r²SCAN relaxation, 2 runs (8 atoms, spin-polarised): 10 s (432 k-points, 5 steps) and 51 s (448 k-points, 16 steps) on 16 vCPUs (AMD EPYC).", "r²SCAN single point with band energies, 2 runs (16 atoms, 224 k-points, spin-polarised): 18 s (bands at 68 k-points) and 32 s (bands at 356 k-points) on 16 vCPUs (AMD EPYC).", "Together these used 72 vCPU-minutes."]}}